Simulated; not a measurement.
{"formula": "BaErCuS3", "space_group": "Cmcm", "property": "pair of antisites", "of": {"defect": "Ba and Er on each other's sites", "charge": 0}, "method": {"name": "r²SCAN supercell, relaxed in a fixed cell", "program": "our DFT code", "known_error": "It wasn't checked against measurement; in our tests larger cells changed it by up to 0.52 eV, and may change it by more where the two atoms aren't neighbours or leave their sites."}, "notes": ["Two nearby atoms of unlike elements, from among Ba, Cu and Er, were exchanged in a supercell of 60 atoms that repeats every 10.1 Å, and all atoms were relaxed in the fixed cell.", "Only the neutral defect was calculated, though in a crystal with a gap a charged one may cost less.", "The remaining notes are on the crystal's structure and ground state.", "Er is calculated as trivalent, with its 4f electrons held in the core, so their moment and levels are left out. Its PAW file is pslibrary's, regenerated with an added f projector that was set by agreement with VASP.", "r²SCAN puts Cu's and Ag's filled d levels too high, so such a compound's gap is typically 0.6 to 1.1 eV too narrow, and can close."], "caution": "The crystal's structure or ground state is in some doubt; see the notes after the results.", "values": {"energy_to_exchange_two_nearby_atoms_eV": 2.98}, "structure": {"cell": {"a": 3.984, "b": 13.522, "c": 10.139}, "sites": [["Ba", "4c", 0, 0.256, 0.25], ["Er", "4a", 0, 0, 0], ["Cu", "4c", 0, 0.5322, 0.25], ["S", "4c", 0, 0.9351, 0.25], ["S", "8f", 0, 0.3696, 0.562]], "relaxed_in": "r²SCAN", "starting_structure": "a calculated one from the Materials Project"}, "ground_state": {"method": "r²SCAN", "program": "our DFT code", "energy_above_hull_meV_per_atom": 0, "magnetic_order_without_4f_moments": "none"}, "notes_on_the_results": {"notes": ["The cheapest pair that stays exchanged is Ba–Er (4.61 Å), whose exchange takes 2.98 eV.", "The mean distance to the atoms that were nearest to each site goes from 3.20 to 2.91 Å with Er on Ba's site (6 S, which end at 2.67 to 3.47 Å) and from 2.72 to 3.00 Å with Ba on Er's site (6 S). Those atoms are each site's nearest before the swap, and needn't be so afterwards. The distances that shorten by 0.4 Å or more, to under 3.6 Å, are 1 Er–S from 3.14 to 2.67 Å, 3 Er–S from 3.24 to 2.81 Å, 1 Cu–Er from 3.62 to 3.21 Å, 1 Cu–Cu from 3.98 to 3.54 Å, 1 S–S from 3.84 to 3.42 Å and 1 S–S from 3.98 to 3.52 Å. In all, 1 Cu and 1 S move by 0.6 to 0.8 Å.", "The crystal's gap in r²SCAN is 1.39 eV, and the swap leaves no level deep in it, and no free electrons or holes.", "A learned potential (PET-OMat) gave DFT its first guesses, and found no other low minimum by pushing the atoms around this pair, leaving aside any in which it goes back. Also relaxed: Cu–Er (3.25 Å) from its first guess, 0.10 eV higher; Cu–Er (3.25 Å) from a pushed guess, 0.28 eV higher; Ba–Er (4.29 Å), 0.49 eV higher; Ba–Cu (5.46 Å) from a pushed guess, 2.79 eV higher; Ba–Cu (5.46 Å) from its first guess, 3.20 eV higher; Ba–Cu (5.82 Å) from a pushed guess, 3.73 eV higher; Ba–Cu (5.82 Å) from its first guess, 3.79 eV higher. Ba–Cu (3.62 Å) and Ba–Cu (3.73 Å) don't count, since on relaxing one of the two atoms goes back to its own site. But the exchange of Ba–Cu (3.62 Å) then leaves another defect, with an atom of Cu 1.2 Å from the nearest Cu site. That takes only about 2.5 eV, on the relaxation's k-points and with no further check, so the crystal may disorder more easily than its swap suggests.", "The remaining notes are on the crystal's structure and ground state.", "Learned potentials relaxed some other structures of this formula and put them higher, and DFT didn't calculate them, so one may still be lower."]}, "run_times": {"this_property": ["The learned potential PET-OMat, relaxations of a supercell with an antisite pair, 2 runs (60 atoms): 56 s (5 defect positions) and 56 s (2 defect positions) on 16 vCPUs (Intel Xeon).", "Our DFT code, r²SCAN relaxation in a fixed cell, 8 runs (60 atoms, 6 k-points): from 79 s (5 steps) to 4.2 min (20 steps) on 4 vCPUs (Intel Xeon), summing to 19 min.", "Our DFT code, r²SCAN relaxation in a fixed cell, 3 runs (60 atoms, 6 k-points): from 6 s (6 steps) to 10 s (21 steps) on one H100 GPU, summing to 21 s.", "Our DFT code, r²SCAN relaxation in a fixed cell (60 atoms, 6 k-points, 5 steps): 36 s on 16 vCPUs (AMD EPYC).", "Our DFT code, r²SCAN single point, 2 runs (60 atoms, 6 k-points, spin-polarised): 5 s each on one H100 GPU.", "Our DFT code, r²SCAN single point, 20 runs: from 5 s (12 atoms, 30 k-points) to 3.7 min (60 atoms, 16 k-points) on 4 vCPUs, summing to 42 min.", "Our DFT code, r²SCAN single point, 3 runs (60 atoms, 6 k-points, spin-polarised): 23 to 57 s each on 16 vCPUs, summing to 1.9 min.", "Together these used 5.2 vCPU-hours and 31 s of an H100.", "Its runs, timed or not, include those on the perfect crystal."]}}